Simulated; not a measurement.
{"formula": "FeCo2InC", "space_group": "P4/mmm", "property": "orbital make-up of the electronic states", "method": {"name": "r²SCAN, with Löwdin's projections of the states", "program": "our DFT code", "known_error": "In our tests on 61 crystals, our DFT code and VASP agreed within 0.05 eV on a centre and 1 point on a share nine times in ten, but another choice of orbitals often changes a share by 10 to 60% of itself, and typically moves a centre by 0.1 eV, or by 0.3 for an early metal's d and 0.7 for a metal's p."}, "notes": ["Our DFT code projects the states on free atoms' orbitals, made orthogonal by Löwdin's method, and our own script averages over energy, so counts and shares are approximate.", "A shell's centre is the mean energy of the middle 80% of its filled states, over all its element's atoms, and its marks are the means around their 10% and 90% points. Its count includes its share of the bonds, so a formally empty shell has one too.", "Energies are from the Fermi level, and states are counted down to −12 eV, or −17 for In 5s, In 5p and C 2p. A shell may have gaps between its marks, so its centre is a mean and needn't be a level. Weight in a distant band can pull a mark far out, and the centre too.", "Densities of states are of both spins, and are converged to about 5%, except beside narrow peaks and in dips. Those at the Fermi level are averaged over about 0.1 eV, so beside a steep edge they take in its tail.", "The rest of the states lies in shells that aren't named, such as most elements' outer s, or in no orbital, as between the atoms. Most metals' empty p shells aren't projected on, so their neighbours' counts and shares take in part of that weight.", "These states are calculated without spin–orbit coupling, which would split In 5p.", "The remaining notes are on the crystal's structure and ground state.", "r²SCAN puts the magnetic metals Cr, Fe and Co too low in energy beside many of their compounds, so one that has been made can seem unstable, most of all where that element is among its competing phases.", "r²SCAN can give a metal moments that are too large, or that the real one lacks, and can choose the wrong order."], "structure": {"cell": {"a": 3.866, "c": 3.832}, "sites": [["Fe", "1a", 0, 0, 0], ["Co", "2e", 0, 0.5, 0.5], ["In", "1c", 0.5, 0.5, 0], ["C", "1b", 0, 0, 0.5]], "relaxed_in": "r²SCAN", "starting_structure": "a calculated one from the Alexandria database"}, "values": {"filled_shells": {"Fe 3d": {"electrons_per_atom": 6.7, "centre_eV": -2.73, "lower_mark_eV": -5.3, "upper_mark_eV": -0.6}, "Co 3d": {"electrons_per_atom": 7.8, "centre_eV": -2.06, "lower_mark_eV": -4.6, "upper_mark_eV": -0.6}, "In 5s": {"electrons_per_atom": 1.2, "centre_eV": -7.04, "lower_mark_eV": -8.5, "upper_mark_eV": -4.0}, "In 5p": {"electrons_per_atom": 2.5, "centre_eV": -3.84, "lower_mark_eV": -7.9, "upper_mark_eV": -1.6}, "C 2p": {"electrons_per_atom": 3.5, "centre_eV": -5.37, "lower_mark_eV": -7.5, "upper_mark_eV": -2.5}}, "states_at_the_fermi_level_per_eV_per_atom": 0.58, "mean_states_per_eV_per_atom_in_ranges_from_the_fermi_level": {"−1.5 to 0 eV": 1.11, "−0.3 to 0 eV": 0.78, "0 to 0.3 eV": 0.44, "0 to 1.5 eV": 0.59}, "shares_at_the_fermi_level_percent": {"Co 3d": 55, "Fe 3d": 27, "C 2p": 7, "In 5p": 4, "In 5s": 2, "the rest": 4}, "states_at_the_fermi_level_per_eV_per_atom_of_its_element": {"Fe 3d": 0.8, "Co 3d": 0.8, "In 5s": 0.066, "In 5p": 0.13, "C 2p": 0.22}}, "ground_state": {"method": "r²SCAN", "program": "our DFT code", "energy_above_hull_meV_per_atom": 222, "magnetic_order": "ferromagnetic"}, "notes_on_the_results": {"notes": ["Within 1.5 eV of the Fermi level the density of states, per eV and atom and averaged over about 0.1 eV, is highest (1.65) at −1.45 eV. Within 1.5 eV of the Fermi level it is lowest (0.30) at +0.40 eV."]}, "run_times": {"this_property": ["Our DFT code, r²SCAN single point with density of states (5 atoms, 9×9×9 k-mesh, 17×17×17 k-mesh for the density of states, spin-polarised): 20 s on 16 vCPUs (Intel Xeon)."]}}